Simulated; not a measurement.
{"formula": "SrCuSeF", "space_group": "P4/nmm", "property": "point defect", "of": {"defect": "Se vacancy"}, "method": {"name": "HSE06 supercell at one k-point, with the atoms held where r²SCAN left them after a search in PBEsol, and corrected for its size", "program": "VASP 6.6.1, with our DFT code for the band gap and the permittivities, and pydefect 0.10.1 for the correction", "known_error": "Seven anion vacancies' levels were 0.5 eV from measured ones on average."}, "notes": ["Charges from +2 to −2 were calculated, in a supercell of 64 atoms whose images lie 11.5 Å apart. There, at one mean-value k-point, away from Γ, VASP relaxed twelve defect structures with PBEsol, and then, with r²SCAN, the best at each charge that the defect held. A relaxation stops, often at its first step in the second functional, once it is predicted to gain under 4 meV more in the first or 8 meV in the second, and that gain is counted. One that runs out of steps may have up to 50 meV left. The size correction (after Kumagai and Oba) uses a static permittivity of 11.5 to 12.7 by axis.", "Only the nearest neighbours are listed, so longer bonds may be left out.", "The remaining notes are on the crystal's structure and ground state.", "r²SCAN puts Cu's and Ag's filled d levels too high, so such a compound's gap is typically 0.6 to 1.1 eV too narrow, and can close."], "caution": "Some of these results are doubtful; see the notes after them.", "structure": {"origin_choice": 2, "cell": {"a": 4.05, "c": 8.846}, "sites": [["Sr", "2c", 0.25, 0.25, 0.3392], ["Cu", "2a", 0.75, 0.25, 0], ["Se", "2c", 0.25, 0.25, 0.8318], ["F", "2b", 0.75, 0.25, 0.5]], "relaxed_in": "r²SCAN", "starting_structure": "a calculated one from the Materials Project"}, "values": {"host_band_gap_eV": 2.49, "stable_charges": [2, 0, -1], "transition_levels": [{"charges": "+2/0", "above_valence_band_eV": 0.45, "below_conduction_band_eV": 2.04}, {"charges": "0/-1", "above_valence_band_eV": 2.44, "below_conduction_band_eV": 0.05}]}, "ground_state": {"method": "r²SCAN", "program": "our DFT code", "energy_above_hull_meV_per_atom": 0, "magnetic_order": "none"}, "notes_on_the_results": {"notes": ["VASP then ran HSE06 on five of the defect's structures and on the perfect cell, with the atoms held. Those are the states that were stable in r²SCAN or might become so, and the hybrid hasn't tested any other charge. The valence-band top is the perfect cell's highest level, moved by r²SCAN's step from its k-point to the true top, and the gap of 2.5 eV is HSE06's by our DFT code.", "As the Fermi level rises through the gap, the defect's charge goes from +2 to 0, then −1. (+2/0) lies 0.45 eV above the valence-band top and 2.04 eV below the conduction-band bottom. It takes more than one electron at once (negative U), and there the charge +1 lies 0.13 eV higher. (0/−1) lies 2.44 eV above the valence-band top and 0.05 eV below the conduction-band bottom.", "Counting from the valence-band top, the study from r²SCAN's energies, in the same gap, has (+2/0) at 0.41 eV; (0/−1) at 2.39 eV.", "At a charge of +2, its 4 nearest Cu (at first 2.51 Å away) move about 0.55 Å outwards. At a charge of 0, its 4 nearest Cu (at first 2.51 Å away) move by up to 0.6 Å inwards. At a charge of −1, with one unpaired electron and 55% of the atoms' spin on four Cu, one Cu atom nearby moves 1.0 Å towards the site, and then has 3 Cu at 2.43 Å, 2 Se at 2.82 to 2.96 Å and 2 Sr at 3.27 Å, while one other Cu atom moves 1.0 Å towards the site.", "The level (0/−1) lies so near the conduction-band bottom that the charge −1 may not be stable. HSE06 often makes so wide a gap too narrow, by a few tenths of an eV or, in the widest, by over 2 eV, so levels may lie further from one edge or both than is given, and one just inside the true gap may be missed."]}, "run_times": {"this_property": ["Our DFT code, r²SCAN single point (8 atoms, 64 k-points): 6 s on 4 vCPUs (AMD EPYC).", "Our DFT code, HSE06 single point (8 atoms, 64 k-points): 15 s on 16 vCPUs (AMD EPYC).", "Our DFT code, r²SCAN single point with band energies (8 atoms, 128 k-points, bands at 4 k-points): 8 s on 4 vCPUs (AMD EPYC).", "Our DFT code, r²SCAN DFPT Γ-point phonons, permittivity and Born charges with their ground state (8 atoms, 100 k-points, further k-points of its own for the field's response): 36 s on 16 vCPUs (AMD EPYC).", "pydefect, finite-size charge corrections, 17 runs: 2 to 3 s each on 4 vCPUs, summing to 41 s.", "Its runs, timed or not, include those on the perfect crystal, and the semilocal search for the defect's structures."]}}